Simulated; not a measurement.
{"material": "amorphous SiO₂/largely crystalline HfO₂ with an oxide layer of 75% W and 25% Pb", "family": "dipole layers between amorphous silica and largely crystalline hafnia", "design": {"dopant": "Pb", "codopant": "W", "share": 75}, "added_cations_1e14_per_cm2": {"Pb": 1.81, "W": 5.44}, "method": "Learned potentials made this structure. NEP89 quenched the two films, and PET-MAD relaxed them, and then, with every mass set to 25 u, melted the middle of the stack at 5000 K, held it at 3200 K for 4.5 ps, cooled it to 1400 K in 9 ps and then to 100 K, and relaxed it. r²SCAN at 500 eV (PAW, Γ point, dipole correction) then relaxed it for up to 12 steps, towards 0.12 eV/Å. Atoms tagged 0 stayed where the potentials put them, and those tagged 2 moved as one body. The undoped stacks' and crystalline oxides' values were calculated beforehand in the DFT code, with the same PAW files. A threshold shift is the vacuum step of a blank, which is the same stack with a layer of HfO₂, less this stack's.", "check_against_measurements": "This method missed its check: for six elements, differences between mean shifts were 0.32 V off, where 0.25 was allowed and predicting no change gives 0.44. That supports a large change's direction, and not its size. The other quantities are unchecked. No measured shift was compared for Pb. No measured shift was compared for W.", "limits": "There is no silicon channel, gate metal or fixed charge, and the layer was put at the interface by hand. The potentials have no explicit long-range electrostatics. PET-MAD's energies favour large dipoles more than r²SCAN's do, so it probably exaggerates differences between layers. The slab's free faces can set its gap. The melt's height is fixed by an assumed volume for each oxide, which the added thickness mostly repeats.", "note": "This is one small glass. Its step scatters from glass to glass by 0.6 to 1.2 V, depending on the layer, so only the mean of many is a prediction. A state's shares are as the DFT code divides it among the atoms, and another division would give other shares.", "zero_of_the_shifts": "The blank only adds HfO₂ to HfO₂, which should shift nothing, yet its vacuum step lies 0.26 ± 0.05 V from that of the stack with no layer, for an unknown cause. So the zero of these shifts is unsure by about that much, and those from the blank were mostly more negative than the measured ones.", "threshold_shift_of_all_cells_V": {"mean": -0.523, "standard_error": 0.065, "cells": 128, "mean_from_the_stack_with_no_layer": -0.258}, "r2SCAN": {"vacuum_step_hafnia_less_silica_eV": -1.798, "slab_gap_eV": 2.629, "highest_filled_state_shares": {"O": 0.69, "Si": 0.04, "Hf": 0.0, "Pb": 0.27, "W": 0.0}, "lowest_empty_state_shares": {"O": 0.39, "Si": 0.0, "Hf": 0.07, "Pb": 0.0, "W": 0.54}, "threshold_shift_V": 0.138, "largest_force_left_eV_per_angstrom": 0.092, "dopants": {"Pb": {"effective_coordination_number": 3.38, "oxygen_bond_angstrom": 2.31, "share_of_its_oxygens_on_Si": 0.67, "share_of_its_oxygens_on_Hf": 0.17}, "W": {"effective_coordination_number": 4.47, "oxygen_bond_angstrom": 1.836, "share_of_its_oxygens_on_Si": 0.12, "share_of_its_oxygens_on_Hf": 0.65}}, "Si_O_Si_bridges": 44, "oxygens_on_one_Si": 8, "O_O_bonds": 0}, "structure_from_the_learned_potentials": {"cell_angstrom": [10.5, 10.5, 30.0], "elements": "O O O O O O Si O O O O Si O Si O O O O O O Si Si O O O Si O O Si Si O O Si O O O Si Si O O O Si O Si O Si O O O O O Si Si Si O O Si Si O Si O Si O Si O O O Si O O O Si O Hf Hf O O Hf O Hf Hf O O Hf O O Hf O O O O O Hf Hf Hf O O O O O O Hf O Hf O O O Hf O Hf O Hf Hf Hf O O Hf O O O O O O Hf O O O O O O O O Hf O O O Hf Hf O O Hf Hf O O O Pb O W O O W O O W O O O O O O W O O O O W O Pb O O O W", "tags": "0111001010010010101010111001010000101100101101000110011100100100110111011222112211222222211111112221222212221112211111212111122211211221212221111111111111111111111111111111", "positions_angstrom": [[5.513, 0.102, 5.429], [9.819, 0.555, 9.714], [10.427, 6.386, 12.014], [6.214, 6.987, 10.091], [1.048, 9.253, 6.192], [4.401, 6.578, 8.317], [4.33, 3.444, 9.596], [0.268, 1.223, 5.387], [4.539, 0.309, 12.349], [9.171, 1.807, 7.374], [7.974, 6.078, 5.259], [4.282, 0.398, 13.979], [6.774, 4.021, 6.238], [9.333, 6.546, 8.001], [3.111, 5.157, 16.887], [2.059, 8.61, 8.506], [9.791, 8.84, 11.138], [5.366, 3.629, 8.319], [9.323, 6.698, 9.62], [2.837, 3.448, 8.879], [5.093, 7.716, 9.245], [8.251, 4.642, 6.038], [4.277, 4.496, 10.847], [7.042, 4.753, 11.4], [5.583, 1.109, 14.618], [6.03, 10.327, 8.443], [4.247, 4.987, 6.275], [6.203, 0.086, 10.027], [10.263, 1.562, 8.526], [2.454, 8.701, 10.05], [8.074, 7.434, 7.446], [4.642, 2.486, 6.02], [9.298, 1.867, 5.754], [9.106, 3.44, 5.316], [0.003, 0.683, 12.205], [2.879, 0.58, 5.928], [5.533, 1.013, 11.232], [1.427, 6.079, 11.473], [4.71, 0.629, 7.902], [7.489, 8.835, 5.332], [2.995, 1.216, 14.556], [4.408, 0.924, 6.312], [1.924, 7.459, 10.866], [0.325, 2.288, 12.351], [7.22, 0.104, 7.389], [4.145, 5.123, 12.373], [5.75, 8.758, 8.206], [9.016, 5.047, 7.427], [2.831, 7.26, 6.372], [1.557, 2.674, 11.308], [1.673, 10.003, 10.615], [1.318, 0.357, 6.308], [1.547, 7.996, 7.098], [1.523, 3.526, 9.893], [6.599, 8.946, 14.91], [1.268, 5.066, 10.219], [7.268, 7.373, 6.013], [4.265, 6.544, 6.695], [7.916, 7.184, 11.93], [5.257, 3.793, 6.707], [1.049, 0.831, 7.845], [6.617, 6.267, 11.491], [5.643, 7.14, 6.053], [7.098, 10.354, 5.777], [4.379, 4.284, 13.771], [4.064, 8.615, 10.144], [0.276, 7.023, 7.381], [0.084, 10.222, 10.91], [4.667, 2.07, 10.368], [0.223, 2.998, 9.084], [8.124, 0.929, 5.115], [9.345, 7.268, 11.171], [3.906, 4.159, 19.366], [0.438, 1.972, 24.454], [0.439, 7.227, 24.452], [5.691, 3.126, 24.876], [4.697, 2.735, 16.764], [2.301, 6.771, 17.785], [9.192, 8.377, 24.877], [9.189, 9.812, 23.348], [0.174, 1.361, 20.873], [9.57, 9.999, 21.142], [2.183, 8.375, 24.878], [7.438, 7.229, 24.457], [7.438, 0.723, 22.868], [3.938, 0.723, 22.865], [2.189, 4.562, 23.355], [5.689, 8.377, 24.885], [9.189, 5.935, 24.826], [5.965, 4.701, 21.25], [5.41, 9.802, 21.156], [4.869, 10.278, 16.64], [9.432, 8.83, 19.592], [4.122, 5.609, 20.681], [5.446, 8.521, 19.572], [1.179, 5.382, 18.776], [7.442, 3.449, 23.061], [3.938, 5.974, 22.87], [0.442, 5.966, 22.873], [0.75, 2.384, 13.966], [0.44, 3.44, 23.063], [3.938, 7.225, 24.457], [5.686, 0.685, 24.822], [2.187, 9.81, 23.347], [5.621, 2.164, 21.027], [0.438, 8.69, 23.054], [2.191, 5.933, 24.827], [5.69, 4.566, 23.351], [5.593, 0.677, 18.868], [4.258, 0.856, 20.626], [8.964, 4.526, 21.236], [5.688, 9.814, 23.353], [9.192, 4.564, 23.354], [7.182, 3.118, 20.402], [1.037, 10.078, 14.74], [0.882, 3.176, 20.1], [8.888, 1.433, 17.983], [8.646, 6.197, 17.128], [2.186, 3.122, 24.883], [7.379, 5.06, 19.213], [3.939, 3.448, 23.066], [6.671, 4.457, 16.188], [2.228, 5.125, 21.314], [2.303, 3.49, 18.52], [3.648, 9.611, 19.2], [9.187, 0.682, 24.821], [3.939, 8.697, 23.068], [0.438, 0.716, 22.869], [7.094, 2.686, 18.404], [1.07, 8.69, 18.964], [7.437, 5.976, 22.873], [9.344, 3.547, 17.394], [7.571, 6.334, 20.815], [9.189, 3.125, 24.88], [5.687, 5.935, 24.825], [10.177, 1.238, 16.271], [7.439, 1.979, 24.45], [0.346, 5.209, 20.625], [7.438, 8.697, 23.066], [2.187, 0.68, 24.819], [3.938, 1.975, 24.451], [4.678, 4.587, 15.683], [2.039, 0.242, 20.903], [7.515, 8.146, 19.847], [0.986, 7.672, 16.439], [8.023, 3.07, 10.572], [1.851, 2.68, 16.635], [1.284, 1.445, 15.449], [2.05, 0.006, 17.004], [8.651, 10.019, 18.266], [5.287, 8.339, 15.888], [2.559, 5.504, 12.472], [0.348, 0.781, 18.933], [5.695, 1.259, 17.157], [2.96, 1.602, 19.018], [8.847, 1.942, 20.128], [3.917, 9.321, 14.526], [5.911, 8.143, 17.576], [5.181, 6.582, 15.429], [5.241, 6.343, 12.406], [7.952, 4.671, 17.459], [3.704, 7.039, 19.256], [5.61, 7.061, 20.887], [1.863, 7.584, 13.886], [3.372, 8.061, 16.54], [1.992, 8.603, 15.223], [7.395, 1.127, 16.504], [7.644, 0.598, 13.992], [9.627, 6.851, 20.346], [6.81, 1.612, 12.01], [9.537, 3.169, 12.157], [2.011, 10.3, 18.779]]}, "structure_after_r2SCAN": {"cell_angstrom": [10.5, 10.5, 30.0], "elements": "O O O O O O Si O O O O Si O Si O O O O O O Si Si O O O Si O O Si Si O O Si O O O Si Si O O O Si O Si O Si O O O O O Si Si Si O O Si Si O Si O Si O Si O O O Si O O O Si O Hf Hf O O Hf O Hf Hf O O Hf O O Hf O O O O O Hf Hf Hf O O O O O O Hf O Hf O O O Hf O Hf O Hf Hf Hf O O Hf O O O O O O Hf O O O O O O O O Hf O O O Hf Hf O O Hf Hf O O O Pb O W O O W O O W O O O O O O W O O O O W O Pb O O O W", "tags": "0111001010010010101010111001010000101100101101000110011100100100110111011222112211222222211111112221222212221112211111212111122211211221212221111111111111111111111111111111", "positions_angstrom": [[5.513, 0.102, 5.429], [9.845, 0.589, 9.744], [10.435, 6.424, 12.01], [6.271, 6.955, 10.031], [1.048, 9.253, 6.192], [4.401, 6.578, 8.317], [4.332, 3.477, 9.572], [0.268, 1.223, 5.387], [4.852, 0.395, 12.267], [9.171, 1.807, 7.374], [7.974, 6.078, 5.259], [4.671, 0.574, 13.865], [6.774, 4.021, 6.238], [9.333, 6.546, 8.001], [3.609, 5.308, 16.666], [2.059, 8.61, 8.506], [9.847, 8.877, 11.129], [5.366, 3.629, 8.319], [9.322, 6.704, 9.626], [2.837, 3.448, 8.879], [5.116, 7.702, 9.236], [8.251, 4.642, 6.038], [4.321, 4.582, 10.767], [7.065, 4.862, 11.618], [5.969, 1.317, 14.488], [6.03, 10.327, 8.443], [4.247, 4.987, 6.275], [6.321, 0.131, 9.983], [10.263, 1.562, 8.526], [2.488, 8.692, 10.039], [8.074, 7.434, 7.446], [4.642, 2.486, 6.02], [9.298, 1.867, 5.754], [9.106, 3.44, 5.316], [0.096, 0.716, 12.205], [2.879, 0.58, 5.928], [5.732, 1.141, 11.126], [1.421, 6.076, 11.444], [4.71, 0.629, 7.902], [7.489, 8.835, 5.332], [3.395, 1.432, 14.362], [4.408, 0.924, 6.312], [1.941, 7.435, 10.82], [0.437, 2.324, 12.292], [7.22, 0.104, 7.389], [4.169, 5.209, 12.28], [5.75, 8.758, 8.206], [9.016, 5.047, 7.427], [2.831, 7.26, 6.372], [1.621, 2.663, 11.21], [1.731, 10.005, 10.616], [1.318, 0.357, 6.308], [1.547, 7.996, 7.098], [1.515, 3.543, 9.836], [7.016, 9.12, 14.593], [1.215, 5.068, 10.194], [7.268, 7.373, 6.013], [4.265, 6.544, 6.695], [7.921, 7.312, 11.904], [5.257, 3.793, 6.707], [1.049, 0.831, 7.845], [6.624, 6.375, 11.507], [5.643, 7.14, 6.053], [7.098, 10.354, 5.777], [4.558, 4.371, 13.632], [4.097, 8.598, 10.149], [0.276, 7.023, 7.381], [0.15, 10.251, 10.905], [4.734, 2.132, 10.347], [0.217, 3.018, 9.037], [8.124, 0.929, 5.115], [9.363, 7.32, 11.16], [4.477, 4.342, 19.076], [1.005, 2.213, 24.116], [1.006, 7.468, 24.114], [6.258, 3.366, 24.537], [5.122, 2.896, 16.544], [2.79, 6.959, 17.525], [9.76, 8.618, 24.538], [9.757, 10.053, 23.01], [0.712, 1.578, 20.549], [10.104, 10.202, 20.836], [2.751, 8.616, 24.54], [8.005, 7.47, 24.119], [8.005, 0.964, 22.529], [4.505, 0.964, 22.527], [2.756, 4.802, 23.017], [6.256, 8.617, 24.546], [9.756, 6.176, 24.487], [6.541, 4.924, 20.91], [5.976, 10.026, 20.833], [5.356, 10.381, 16.423], [9.982, 9.041, 19.283], [4.68, 5.817, 20.351], [6.014, 8.726, 19.262], [1.684, 5.548, 18.467], [8.009, 3.69, 22.722], [4.506, 6.215, 22.532], [1.009, 6.207, 22.534], [1.045, 2.513, 13.817], [1.007, 3.681, 22.725], [4.505, 7.466, 24.118], [6.253, 0.926, 24.484], [2.755, 10.051, 23.009], [6.175, 2.385, 20.714], [1.006, 8.931, 22.716], [2.758, 6.174, 24.488], [6.257, 4.806, 23.013], [6.137, 0.884, 18.554], [4.826, 1.08, 20.309], [9.506, 4.74, 20.896], [6.255, 10.054, 23.014], [9.76, 4.804, 23.016], [7.722, 3.344, 20.064], [1.504, 10.228, 14.491], [1.439, 3.366, 19.796], [9.366, 1.609, 17.7], [9.172, 6.334, 16.678], [2.754, 3.363, 24.545], [7.942, 5.286, 18.845], [4.506, 3.689, 22.728], [7.141, 4.578, 15.881], [2.786, 5.328, 20.978], [2.869, 3.69, 18.215], [4.206, 9.794, 18.897], [9.755, 0.923, 24.482], [4.507, 8.938, 22.729], [1.005, 0.957, 22.53], [7.607, 2.897, 18.099], [1.634, 8.852, 18.696], [8.005, 6.216, 22.534], [9.854, 3.687, 17.052], [8.132, 6.537, 20.466], [9.756, 3.365, 24.542], [6.254, 6.175, 24.487], [10.614, 1.29, 16.055], [8.006, 2.22, 24.112], [0.893, 5.4, 20.306], [8.005, 8.938, 22.728], [2.754, 0.921, 24.481], [4.505, 2.216, 24.113], [5.134, 4.737, 15.452], [2.591, 0.412, 20.607], [8.075, 8.365, 19.541], [1.467, 7.824, 16.179], [8.13, 3.373, 10.53], [2.25, 2.86, 16.402], [1.704, 1.591, 15.254], [2.548, 0.184, 16.732], [9.146, 10.201, 17.975], [5.771, 8.475, 15.633], [2.556, 5.46, 12.421], [0.874, 0.924, 18.657], [6.163, 1.419, 16.825], [3.486, 1.782, 18.727], [9.387, 2.156, 19.828], [4.338, 9.503, 14.36], [6.472, 8.254, 17.28], [5.657, 6.723, 15.151], [5.173, 6.51, 12.297], [8.475, 4.832, 17.093], [4.232, 7.224, 18.953], [6.175, 7.269, 20.557], [2.35, 7.759, 13.613], [3.862, 8.186, 16.275], [2.468, 8.762, 14.965], [7.874, 1.316, 16.21], [8.043, 0.814, 13.724], [10.184, 7.059, 20.012], [7.019, 1.802, 11.821], [9.623, 3.179, 12.161], [2.564, 10.472, 18.515]]}, "run_times": ["melt and quench of 2 cells with the learned potential PET-MAD, 64 runs (172 atoms): 2,232 to 5,396 s each on 4 vCPUs (AMD EPYC, Intel Xeon).", "r²SCAN relaxation, 128 runs (172 atoms): 120 to 1,000 s each on 16 vCPUs (AMD EPYC, Intel Xeon).", "HSE06 single point, 4 runs (172 atoms): 479 to 562 s each on 16 vCPUs (AMD EPYC)."]}